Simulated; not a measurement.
{"formula": "Ag5VS4F2", "space_group": "Amm2", "property": "lattice thermal conductivity", "of": {"temperature_K": 300}, "method": {"name": "harmonic phonons by finite displacements in r²SCAN", "program": "Our DFT code for the forces and phonopy 4.13 for the interpolation, with our own scripts for the force constants and sums", "known_error": "In our tests of r²SCAN, 11 of 136 crystals with a measured structure had an imaginary mode, and in 7 crystals whose lowest mode was at 20i to 73i cm⁻¹, VASP's lay within 9 cm⁻¹ of it."}, "notes": ["Wavevectors q are in the reciprocal axes of the conventional cell.", "The remaining notes are on the crystal's structure and ground state.", "r²SCAN puts Cu's and Ag's filled d levels too high, so such a compound's gap is typically 0.6 to 1.1 eV too narrow, and can close."], "caution": "Some of these results are doubtful; see the notes after them.", "structure": {"cell": {"a": 6.913, "b": 11.184, "c": 5.92}, "sites": [["Ag", "2a", 0, 0, 0], ["Ag", "8f", 0.2535, 0.1921, 0.4691], ["V", "2b", 0.5, 0, 0.9067], ["S", "4c", 0.2475, 0, 0.6884], ["S", "4e", 0.5, 0.1558, 0.125], ["F", "4d", 0, 0.186, 0.1928]], "relaxed_in": "r²SCAN", "starting_structure": "a calculated one, made by putting other elements into a structure from the Materials Project or the Crystallography Open Database and relaxing it with the learned potential PET-OMat"}, "values": {"conductivity_W_per_m_K": null}, "ground_state": {"method": "r²SCAN", "program": "our DFT code", "energy_above_hull_meV_per_atom": 197, "magnetic_order": "none"}, "notes_on_the_results": {"notes": ["No conductivity was calculated, since the Boltzmann equation needs every phonon to be real.", "There are imaginary modes at 2 of the 6 wavevectors that were calculated. The lowest calculated mode is 9i cm⁻¹ at q = (0, 1/2, 1/2). It has 85% of its kinetic energy on Ag and 15% on S. Ag moves furthest. So the crystal would probably distort at 0 K, unless zero-point motion prevents it. Heat can make such a structure stable, which harmonic phonons can't show."]}, "run_times": {"this_property": ["Our DFT code, r²SCAN single point, 93 runs: from 12 s (12 atoms, 256 k-points) to 75 s (24 atoms, 128 k-points) on 16 vCPUs (AMD EPYC), summing to 67 min.", "Our DFT code, r²SCAN DFPT permittivity and Born charges with their ground state (12 atoms, 180 k-points, further k-points of its own for the field's response): 89 s on 16 vCPUs (AMD EPYC).", "phonopy, phonon spectrum and thermal properties from given force constants (12 atoms): 7 s on 4 vCPUs (Intel Xeon).", "phonopy, phonon density of states from given force constants (12 atoms): 3 s on 4 vCPUs (Intel Xeon).", "Together these used 18 vCPU-hours."]}}